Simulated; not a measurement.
{"formula": "Ag3NSeO3", "space_group": "R3c", "property": "relaxed structure and formation energy", "method": {"name": "r²SCAN", "program": "dft", "known_error": "On oxides and halides in our tests, it missed measured formation enthalpies by 0.07 eV per atom and volumes by 1% on average. Its competing phases and elements may have used one too. Put on one zero, their energies agreed within 0.13 meV per atom in nine of ten, but about one magnetic run in fifty ended in another state."}, "notes": ["A learned potential took the relaxation's first steps, and DFT finished it. No distortion of lower symmetry was looked for, except any that an order of spins or orbitals brings, so the crystal may be unstable against one.", "The hull is built from a list of measured and predicted phases of these elements, in the same method. Most of those were relaxed by a learned potential and then loosely by DFT, which in a few left the potential's cell as it was.", "In our tests the cohesive energies of 22 transition metals missed by 0.4 eV per atom on average, and a compound carries its elements' errors in proportion.", "The formation energy is relative to fcc Ag, N₂ molecules, trigonal Se and O₂ molecules.", "Our list of phases has no other structure of this formula, so none was compared.", "r²SCAN puts Cu's and Ag's filled d levels too high, so such a compound's gap is typically 0.8 to 1.5 eV too narrow, and can close."], "structure": {"cell": {"a": 8.462, "c": 11.555}, "sites": [["Ag", "18b", 0.0609, 0.2614, 0], ["N", "6a", 0, 0, 0.068], ["Se", "6a", 0, 0, 0.2174], ["O", "18b", 0.0733, 0.2086, 0.2726]], "relaxed_in": "r²SCAN", "before_relaxation": {"source": "a measured one from the Crystallography Open Database", "space_group": "R3c", "cell": {"a": 8.462, "c": 11.372}, "sites": [["Ag", "18b", 0.0543, 0.2602, 0], ["N", "6a", 0, 0, 0.0723], ["Se", "6a", 0, 0, 0.22], ["O", "18b", 0.0805, 0.2085, 0.2768]]}}, "values": {"formation_energy_eV_per_atom": -0.095, "energy_above_hull_meV_per_atom": 327, "cohesive_energy_eV_per_atom": 3.15, "band_gap_eV": 0.94, "gap_is_direct": false, "least_direct_gap_eV": 1.05, "density_g_per_cm3": 6.46, "volume_Å3_per_atom": 14.93, "magnetic_order": "none", "dimensions_of_bonding": 3, "is_polar": true, "nearest_neighbours_Å": {"Se–O": 1.68, "N–Se": 1.73, "Ag–N": 2.15}, "neighbours": {"Ag": "1 N at 2.15 Å, 3 O (1 at 2.18, 1 at 2.78 and 1 at 2.79 Å) and 2 Ag at 3.13 Å [AgNO₃, with angles of 85 to 177°; 2 more O at 3.19 to 3.26 Å]", "N": "1 Se at 1.73 Å and 3 Ag at 2.15 Å", "Se": "3 O at 1.68 Å and 1 N at 1.73 Å [SeO₃N tetrahedron]", "O": "1 Se at 1.68 Å and 3 Ag (1 at 2.18, 1 at 2.78 and 1 at 2.79 Å)"}, "lowest_mixture_of_other_formulas": [{"formula": "Ag2SeO3", "space_group": "P2_1/c", "share_of_atoms": 0.75, "formation_energy_eV_per_atom": -0.561, "structure_is_from": "the Materials Project"}, {"formula": "N2", "space_group": "Pa-3", "share_of_atoms": 0.125, "formation_energy_eV_per_atom": -0.016, "structure_is_from": "the Materials Project"}, {"formula": "Ag", "share_of_atoms": 0.125}], "energy_above_that_mixture_meV_per_atom": 327}, "measured": ["Measured at an unlisted temperature: a = 8.462 Å and c = 11.372 Å (Kocman et al., Chemical Communications, page 1198, 1969; COD 7109279). The relaxed volume is 1.6% larger. In the measured cell, the relaxed fractional coordinates put every atom within 0.07 Å of its measured place."], "notes_on_the_results": {"notes": ["Through its 1 N and 3 O, Ag shares corners with 8 Ag (Ag–O/N–Ag 87 to 122°) and 4 Se. Through its 1 N and 3 O, Se shares corners with 12 Ag.", "The relaxed crystal is itself among the listed phases, one from the Materials Project, and the Materials Project or the COD lists a sample in its space group.", "No moments survive from a start with parallel spins.", "The band gap is indirect, from the zone-boundary point k = (0, 0.5, 1) to Γ. The least direct gap lies at Γ. Here k is in the reciprocal axes of the conventional cell."]}, "run_times": {"relaxation_and_ground_state": ["r²SCAN single point, 3 runs (16 atoms): from 27 s (50 k-points, spin-polarised) to 36 s (175 k-points) on 4 vCPUs (AMD EPYC), summing to 99 s.", "r²SCAN relaxation (16 atoms, 108 k-points, 6 steps): 8 s on 16 vCPUs (AMD EPYC).", "r²SCAN single point with band energies (16 atoms, 108 k-points, bands at 70 k-points): 14 s on 16 vCPUs (Intel Xeon).", "r²SCAN single point with band energies (16 atoms, 108 k-points, bands at 9 k-points): 22 s on 4 vCPUs (AMD EPYC).", "Together these used 14 vCPU-minutes."]}}